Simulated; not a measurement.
{"formula": "BaYCuTe2S", "space_group": "Cmcm", "property": "band gap", "method": {"name": "HSE06, without phonons or spin–orbit coupling, but for the values that name the coupling", "program": "dft", "known_error": "In our tests on 80 compounds of Cu or Ag, HSE06 missed the measured gap by 0.35 eV on average, and was usually too narrow."}, "notes": ["The change that spin–orbit coupling makes to the gap is from HSE06 made self-consistent with it.", "Coordinates of k are in the reciprocal axes of the conventional cell."], "structure": {"cell": {"a": 4.253, "b": 14.665, "c": 10.612}, "sites": [["Ba", "4c", 0, 0.2783, 0.25], ["Y", "4a", 0, 0, 0], ["Cu", "4c", 0, 0.5241, 0.25], ["Te", "8f", 0, 0.3586, 0.5625], ["S", "4c", 0, 0.9431, 0.25]], "relaxed_in": "r²SCAN+rVV10", "starting_structure": "a calculated one from the Open Quantum Materials Database"}, "values": {"band_gap_eV": 1.24, "gap_type": "indirect", "valence_top_at": "Γ", "conduction_bottom_at": "zone-boundary point k = (0, 1, 0)", "least_direct_gap_eV": 1.79, "least_direct_gap_at": "zone-boundary point k = (0, 1, 0)", "band_gap_with_spin_orbit_eV": 1.06, "least_direct_gap_with_spin_orbit_eV": 1.62}, "ground_state": {"method": "r²SCAN+rVV10", "program": "dft", "energy_above_hull_meV_per_atom": 13, "band_gap_eV": 0.77, "band_gap_with_spin_orbit_eV": 0.65, "magnetic_order": "none"}, "run_times": {"this_property": ["HSE06 single point with band energies (12 atoms, 81 k-points, bands at 5 k-points): 47 s on 16 vCPUs (AMD EPYC).", "HSE06 single point (12 atoms, 81 k-points): 2.3 min on 16 vCPUs (AMD EPYC).", "HSE06 single point (12 atoms, 12 k-points): 9 s on 16 vCPUs (AMD EPYC).", "HSE06+SOC single point (12 atoms, 12 k-points): 75 s on 16 vCPUs (AMD EPYC).", "Together these used 72 vCPU-minutes."]}}